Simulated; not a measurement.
{"formula": "CdGeAs2", "space_group": "I-42d", "property": "sound speeds, the Debye temperature, and rough estimates of the thermal conductivity", "method": {"name": "Christoffel's equation for sound, starting from the crystal as relaxed in vdW-DF2", "program": "VASP 6.6.1", "run_in": "vdW-DF2", "by_quantity": ["Debye temperature, longitudinal speed of sound, transverse speed of sound: vdW-DF2, from the elastic constants"], "in_general": "The elastic constants, from strained cells in the ground state's own method, give the speeds and the Debye temperature. Cahill's model gives the conductivity of a glass, and Slack's formula a rough one for the crystal, with no scattering calculated and the anharmonicity guessed from Poisson's ratio. In our test on 51 measured crystals, with r²SCAN's elastic constants, Slack's was typically off by a factor of 2.6, either way. The ground state's own program gives the stresses. Our own scripts fit the elastic constants to them, and apply the published formulas."}, "structure": {"cell": {"a": 6.249, "c": 11.859}, "sites": [["Cd", "4a", 0, 0, 0], ["Ge", "4b", 0, 0, 0.5], ["As", "8d", 0.276, 0.25, 0.125]], "relaxed_in": "vdW-DF2", "starting_structure": "a calculated one from the Materials Project"}, "values": {"longitudinal_sound_speed_of_a_polycrystal_in_km/s": 3.81, "shear_sound_speed_of_a_polycrystal_in_km/s": 2.13, "Debye_mean_of_the_sound_speeds_in_km/s": 2.35, "highest_sound_speed_in_any_direction_in_km/s": 4.05, "lowest_sound_speed_in_any_direction_in_km/s": 1.69, "acoustic_impedance_of_a_polycrystal_in_MRayl": 18.3, "Debye_temperature_from_the_elastic_constants_in_K": 228, "least_lattice_thermal_conductivity_at_300_K_by_Cahill's_model_in_W/(m_K)": 0.46, "lattice_thermal_conductivity_at_300_K_by_Slack's_formula_in_W/(m_K)": 3.1}, "notes_on_the_results": {"notes": ["Sound, from the elastic constants by VASP's vdW-DF2: in a polycrystal 3.81 km/s lengthwise and 2.13 in shear, from a bulk modulus of 40.4 GPa, a shear modulus of 21.9 GPa and a density of 4.80 g/cm³. Its acoustic impedance is 18.3 MRayl.", "The three waves' speeds in km/s are 3.59, 2.48 and 2.39 along a; 3.40, 2.48 and 2.48 along c. Over all directions they range from 1.69 to 4.05.", "Debye temperature: 228 K, from a mean speed of 2.35 km/s, which is over the single crystal's directions and weights the slowest waves most.", "Cahill's model gives 0.46 W/(m K) at 300 K for the conductivity that its lattice would have as a glass, which is roughly the least that it could have.", "Slack's formula gives 3.1 W/(m K) at 300 K, for 8 atoms in the primitive cell and a Grüneisen parameter of 1.60, which is only guessed from Poisson's ratio, 0.27. No scattering of phonons was calculated."]}, "run_times": {"this_calculation": ["The learned potential PET-OMat, finite-difference Hessian to precondition DFT's relaxation, 4 runs (8 atoms): 12 to 14 s each on 4 vCPUs (AMD EPYC), summing to 52 s.", "VASP, vdW-DF2 relaxation in a fixed cell for the elastic constants, 4 runs (8 atoms, 11×11×11 k-mesh, 3 steps): 10 to 43 min each on 16 vCPUs, summing to 1.7 h.", "Together these used 27 vCPU-hours."]}}